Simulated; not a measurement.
{"formula": "Ca2V2O7", "space_group": "C2/m", "property": "Bader charges", "method": {"name": "r²SCAN, with Bader's analysis of the density", "program": "our DFT code", "known_error": "In our tests on over 100 crystals, our DFT code's and VASP's mean charges of an element differed by 0.01 e in the median, and by about 0.3 e at most, in perchlorates, where our DFT code's match a calculation with all the electrons."}, "notes": ["A Bader charge is not an oxidation state: in a salt it's usually smaller, and in an alloy it also counts how the atoms share the space.", "Our own script averages the atoms' charges, and gives any maximum of the density on a bond between two like atoms of a non-metal or metalloid to those atoms.", "The remaining notes are on the crystal's structure and ground state.", "In our tests on thirteen oxides of pentavalent V, the gap in r²SCAN was from 13% narrower than the measured one to 30% wider, and more often wider."], "structure": {"cell": {"a": 7.221, "b": 9.262, "c": 4.951, "beta": 102.31}, "sites": [["Ca", "4g", 0, 0.3054, 0], ["V", "4i", 0.225, 0, 0.4105], ["O", "2c", 0, 0, 0.5], ["O", "4i", 0.3864, 0, 0.7123], ["O", "8j", 0.2408, 0.1503, 0.2227]], "relaxed_in": "r²SCAN", "starting_structure": "a calculated one from the Alexandria database"}, "values": {"mean_charges_e": {"Ca": 1.65, "V": 2.29, "O": -1.13}, "mean_basin_volumes_Å3": {"Ca": 12.6, "V": 7.4, "O": 17.4}}, "ground_state": {"method": "r²SCAN", "program": "our DFT code", "energy_above_hull_meV_per_atom": 0, "magnetic_order": "none"}, "run_times": {"this_property": ["Our DFT code, r²SCAN single point with Bader charges (11 atoms, 256 k-points): 16 s on 4 vCPUs (AMD EPYC)."]}}